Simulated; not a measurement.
{"formula": "Ba2Au5Zn5", "space_group": "Pmmm", "property": "relaxed structure and formation energy", "method": {"name": "r²SCAN", "program": "dft", "known_error": "On alloys and other crystals with few anions or none in our tests, it missed measured formation enthalpies by 0.05 eV per atom and volumes by 1.5% on average. Its competing phases and elements may have used any of our builds. Put on one zero, their energies agreed within 0.13 meV per atom in nine of ten, but about one magnetic run in fifty ended in another state."}, "notes": ["A learned potential took the relaxation's first steps, and DFT finished it. No distortion of lower symmetry was looked for, except any that an order of spins or orbitals brings, so the crystal may be unstable against one.", "The values with spin–orbit coupling rest on a further run, with no atom moved. All the others leave it out.", "The hull is built from a list of measured and predicted phases of these elements, in the same method. Most of those were relaxed by a learned potential and then loosely by DFT, which in a few left the potential's cell as it was.", "In our tests the cohesive energies of 22 transition metals missed by 0.4 eV per atom on average, and a compound carries its elements' errors in proportion.", "The states at the Fermi level are averaged over about 0.1 eV.", "A label such as Ba1 counts that element's sites, in the structure's order.", "The formation energy is relative to bcc Ba, fcc Au and hcp Zn."], "structure": {"cell": {"a": 4.287, "b": 5.7, "c": 10.354}, "sites": [["Ba", "1a", 0, 0, 0], ["Ba", "1g", 0, 0.5, 0.5], ["Au", "1d", 0.5, 0, 0.5], ["Au", "2q", 0, 0, 0.3176], ["Au", "2r", 0, 0.5, 0.1684], ["Zn", "1f", 0.5, 0.5, 0], ["Zn", "4v", 0.5, 0.251, 0.2487]], "relaxed_in": "r²SCAN", "before_relaxation": {"source": "a calculated one from the Alexandria database", "space_group": "Pmmm", "cell": {"a": 4.421, "b": 5.682, "c": 10.441}, "sites": [["Ba", "1a", 0, 0, 0], ["Ba", "1g", 0, 0.5, 0.5], ["Au", "1d", 0.5, 0, 0.5], ["Au", "2q", 0, 0, 0.3159], ["Au", "2r", 0, 0.5, 0.1709], ["Zn", "1f", 0.5, 0.5, 0], ["Zn", "4v", 0.5, 0.251, 0.2522]]}}, "values": {"formation_energy_eV_per_atom": -0.441, "energy_above_hull_meV_per_atom": 96, "cohesive_energy_eV_per_atom": 2.82, "band_gap_eV": 0.0, "states_at_fermi_level_per_eV_per_atom": 0.4, "unenhanced_sommerfeld_coefficient_mJ_per_K2_per_mol_of_atoms": 0.94, "density_g_per_cm3": 10.41, "volume_Å3_per_atom": 21.08, "magnetic_order": "none", "formation_energy_with_spin_orbit_eV_per_atom": -0.445, "band_gap_with_spin_orbit_eV": 0.0, "states_at_fermi_level_with_spin_orbit_per_eV_per_atom": 0.4, "dimensions_of_bonding": 3, "is_polar": false, "nearest_neighbours_Å": {"Au–Zn": 2.67, "Au–Au": 2.86, "Ba–Au": 3.29}, "neighbours": {"Ba1": "6 Au (2 at 3.29 and 4 at 3.34 Å) and 12 Zn (4 at 3.57 and 8 at 3.64 Å)", "Ba2": "10 Au (4 at 3.42, 2 at 3.43 and 4 at 3.57 Å), 8 Zn at 3.66 Å and 2 Ba at 4.29 Å", "Au1": "4 Au at 2.86 Å, 4 Zn at 2.97 Å and 4 Ba at 3.57 Å [distorted icosahedron]", "Au2": "4 Zn at 2.67 Å, 4 Au (2 at 2.86 and 2 at 3.24 Å) and 3 Ba (1 at 3.29 and 2 at 3.42 Å)", "Au3": "6 Zn (4 at 2.70 and 2 at 2.76 Å), 2 Au at 3.24 Å and 3 Ba (2 at 3.34 and 1 at 3.43 Å)", "Zn1": "4 Au at 2.76 Å, 4 Zn at 2.94 Å and 4 Ba at 3.57 Å [distorted icosahedron]", "Zn2": "5 Au (2 at 2.67, 2 at 2.70 and 1 at 2.97 Å), 3 Zn (1 at 2.84, 1 at 2.86 and 1 at 2.94 Å) and 4 Ba (2 at 3.64 and 2 at 3.66 Å) [icosahedron]"}, "lowest_mixture_of_other_formulas": [{"formula": "BaAu2Zn3", "space_group": "Cmcm", "share_of_atoms": 0.5, "formation_energy_eV_per_atom": -0.493, "structure_is_from": "our own calculations"}, {"formula": "BaAu3Zn2", "space_group": "Cmcm", "share_of_atoms": 0.5, "formation_energy_eV_per_atom": -0.575, "structure_is_from": "OQMD"}], "energy_above_that_mixture_meV_per_atom": 93}, "notes_on_the_results": {"notes": ["The crystal lies 96 meV per atom above another structure of this formula, one built by analogy with a form of Ba₂Ag₅Al₅, in space group Amm2. That structure has a formation energy of −0.537 eV per atom and 21.1 Å³ per atom, and is listed with 12 atoms in its primitive cell. On its own mesh of k-points, that structure's gap is zero in r²SCAN.", "No lower state came from starting with parallel spins."]}, "run_times": {"relaxation_and_ground_state": ["The learned potential PET-MAD, first guess at the structure, which DFT may not use (12 atoms): 13 s on 4 vCPUs (Intel Xeon).", "r²SCAN single point, 4 runs (12 atoms): from 35 s (40 k-points, spin-polarised) to 82 s (126 k-points, light settings) on 4 vCPUs (Intel Xeon), summing to 3.7 min.", "r²SCAN single point (12 atoms, 378 k-points): 20 s on 16 vCPUs (Intel Xeon).", "r²SCAN relaxation (12 atoms, 168 k-points, 5 steps): 9 s on 16 vCPUs (AMD EPYC).", "r²SCAN single point with band energies (12 atoms, 180 k-points, bands at 180 k-points): 27 s on 16 vCPUs (Intel Xeon).", "r²SCAN single point with density of states (12 atoms, 105 k-points, 840-point k-mesh for the density of states): 22 s on 16 vCPUs (Intel Xeon).", "r²SCAN+SOC single point with density of states (12 atoms, 105 k-points, 840-point k-mesh for the density of states): 89 s on 16 vCPUs (Intel Xeon).", "Together these used 60 vCPU-minutes."]}}